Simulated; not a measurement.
{"formula": "CuScCl4", "space_group": "C2/c", "property": "effective masses", "method": {"name": "r²SCAN+rVV10 without spin–orbit coupling or phonons, as the bare bands' conductivity masses, averaged over each edge's carriers at 300 K", "program": "The DFT code and BoltzTraP2 26.3.1"}, "notes": ["A carrier's mass is the harmonic mean over directions.", "The distance to the next band is the least at one k-point, among the states within 0.1 eV of the edge.", "Coordinates of k are in the reciprocal axes of the conventional cell.", "The remaining notes are on the crystal's structure and ground state.", "r²SCAN binds monovalent Cu in halides too weakly against divalent Cu and the metal, by 0.3 to 0.5 eV for each Cu atom in our tests against measurement. So it makes the real CuCl, CuBr and CuI unstable, and halides with less Cu too stable.", "r²SCAN+rVV10 puts Cu's and Ag's filled d levels too high, so such a compound's gap is typically 1 to 2 eV too narrow, and can close."], "caution": "Some of these results are doubtful; see the notes after them.", "structure": {"cell": {"a": 7.591, "b": 14.937, "c": 6.212, "beta": 127.94}, "sites": [["Cu", "4e", 0, 0.1584, 0.25], ["Sc", "4e", 0, 0.5691, 0.25], ["Cl", "8f", 0.2232, 0.3136, 0.7491], ["Cl", "8f", 0.2398, 0.4477, 0.2565]], "relaxed_in": "r²SCAN+rVV10", "starting_structure": "a calculated one from the Alexandria database"}, "values": {"electron_mass_mₑ": 2.1, "electron_masses_by_direction_mₑ": {"at 17° from a": 1.3, "along b": 2.5, "at 17° from the normal to the ab plane": 3.2}, "electron_mass_within_layers_mₑ": 1.9, "electron_density_of_states_mass_mₑ": 2.7, "effective_density_of_conduction_states_at_300_K_per_cm3": 1.1e+20, "conduction_bottom_at": "Γ", "distance_to_the_next_conduction_band_eV": 0.0, "hole_mass_mₑ": 4.6, "hole_masses_by_direction_mₑ": {"at 11° from a": 2.8, "at 11° from the normal to the ab plane": 4.3, "along b": 16}, "hole_mass_within_layers_mₑ": 3.4, "hole_density_of_states_mass_mₑ": 6.3, "effective_density_of_valence_states_at_300_K_per_cm3": 4e+20, "valence_top_at": "near k = (0.41, 1, −0.19)", "distance_to_the_next_valence_band_eV": 0.0}, "ground_state": {"method": "r²SCAN+rVV10", "program": "dft", "energy_above_hull_meV_per_atom": 58, "magnetic_order": "none"}, "notes_on_the_results": {"notes": ["HSE06 puts the conduction bottom at zone-boundary point k = (0, 1, 0.5), so the electrons' masses may differ from these.", "The gap of these bands, 1.83 eV, is well under HSE06's with spin–orbit coupling, 3.20, so their edges may be other states than the real ones, or have other shapes."], "on_the_method": {"known_error": "We have no test on bands as narrow as its holes', whose masses depend strongly on the functional, and whose real carriers often hop as small polarons."}}, "run_times": {"this_property": ["r²SCAN+rVV10 single point with band energies, 5 runs (12 atoms, 36 k-points): from 8 s (bands at 64 k-points) to 34 s (bands at 265 k-points) on 16 vCPUs (Intel Xeon), summing to 95 s.", "r²SCAN+rVV10 single point with band energies (12 atoms, 36 k-points, bands at 1 k-point): 18 s on 4 vCPUs (Intel Xeon).", "BoltzTraP2, band interpolation and Boltzmann transport (12 atoms, 8 bands, 577 irreducible k-points): 7 s on 4 vCPUs (AMD EPYC).", "Together these used 27 vCPU-minutes."]}}